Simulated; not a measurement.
{"series": "Core levels of bare HfO₂", "what_changes": "its form and face", "about": "These values are gathered from the members' own records, and the series may have further members that aren't given here. A pair of members is compared in the methods that have both. The methods disagree on it if two put it in opposite orders, each by more than any stated margin, and it's otherwise too close to tell if one is within that margin. Signs are counted likewise. A percentage is null where the mean size is within the margin. Agreement between methods doesn't show that they're right.", "quantities": [{"quantity": "shift from the substrate's own line, of a top atom of the substrate's anion, in eV", "methods_and_checks": ["Plane-wave PAW DFT in VASP 6.6.1, as the difference of total energies with and without a core hole, corrected on a surface for the hole's periodic images. Each functional takes the same structure, which r²SCAN+rVV10 in our DFT code relaxed, mostly from a learned potential's proposal. Each element's binding energies are tied to one measured line, so the functionals' agreement on their size shows little, and it's their changes between members that test them. The runs have a frozen core, and on our test molecules r²SCAN's 2p shifts of Al, Si, P and S were on average 6 to 7% larger than all-electron PySCF's, by up to 0.6 eV, and some metals' were off by as large a share or more. A small shift whose initial- and final-state parts nearly cancel can be off by a larger one. A member with unlike atoms of an element gives the sort that its note names. Unless the quantity names an element, that atom can be of another element from one member to the next, as the one that binds comes first. Outside metals each face has its own zero, its vacuum level, so a change of binding energy between faces includes that of their potentials, and spectra wouldn't show it as it stands. Members can differ in their site and coverage, and their own records have the known errors."], "members": [{"member": "bare monoclinic HfO₂(-111)", "note": "1s of O bonded to 2 Hf; its sort is unchecked against measurements", "r²SCAN": -1.13, "HSE06": -1.18, "PBEsol": -1.08}, {"member": "bare monoclinic HfO₂(001)", "note": "1s of O bonded to 2 Hf; its sort is unchecked against measurements", "r²SCAN": -0.9, "HSE06": -0.94, "PBEsol": -0.9}, {"member": "bare amorphous HfO₂", "note": "1s of O bonded to 3 Hf; its sort is unchecked against measurements", "r²SCAN": 0.01, "HSE06": 0.0, "PBEsol": -0.01}], "agreement": {"margin": 0.1, "all methods": {"on_each_member's_sign": {"agree": 2, "disagree": 0, "too_close_to_tell": 1}, "on_each_pair's_order": {"agree": 3, "disagree": 0}}, "HSE06 against r²SCAN": {"on_each_member's_sign": {"agree": 2, "disagree": 0, "too_close_to_tell": 1}, "on_each_pair's_order": {"agree": 3, "disagree": 0}, "mean_difference": -0.0333, "mean_absolute_difference_as_percent_of_the_mean_size": 4.9, "mean_absolute_difference_in_changes_between_members_as_percent_of_their_mean_size": 3.5}, "PBEsol against r²SCAN": {"on_each_member's_sign": {"agree": 2, "disagree": 0, "too_close_to_tell": 1}, "on_each_pair's_order": {"agree": 3, "disagree": 0}, "mean_difference": 0.01, "mean_absolute_difference_as_percent_of_the_mean_size": 3.4, "mean_absolute_difference_in_changes_between_members_as_percent_of_their_mean_size": 6.1}}}, {"quantity": "shift from the substrate's own line, of a top atom of the substrate's cation, metal or semiconductor, in eV", "methods_and_checks": ["Plane-wave PAW DFT in VASP 6.6.1, as the difference of total energies with and without a core hole, corrected on a surface for the hole's periodic images. Each functional takes the same structure, which r²SCAN+rVV10 in our DFT code relaxed, mostly from a learned potential's proposal. Each element's binding energies are tied to one measured line, so the functionals' agreement on their size shows little, and it's their changes between members that test them. The runs have a frozen core, and on our test molecules r²SCAN's 2p shifts of Al, Si, P and S were on average 6 to 7% larger than all-electron PySCF's, by up to 0.6 eV, and some metals' were off by as large a share or more. A small shift whose initial- and final-state parts nearly cancel can be off by a larger one. A member with unlike atoms of an element gives the sort that its note names. Unless the quantity names an element, that atom can be of another element from one member to the next, as the one that binds comes first. Outside metals each face has its own zero, its vacuum level, so a change of binding energy between faces includes that of their potentials, and spectra wouldn't show it as it stands. Members can differ in their site and coverage, and their own records have the known errors."], "members": [{"member": "bare monoclinic HfO₂(-111)", "note": "4f7/2 of Hf bonded to 6 O; its sort is unchecked against measurements", "r²SCAN": 0.1, "HSE06": 0.12, "PBEsol": 0.11}, {"member": "bare monoclinic HfO₂(001)", "note": "4f7/2 of Hf bonded to 5 O; its sort is unchecked against measurements", "r²SCAN": 0.03, "HSE06": 0.05, "PBEsol": 0.06}, {"member": "bare amorphous HfO₂", "note": "4f7/2 of Hf bonded to 5 O; the mean of 1 at -0.46 and 3 at 0.17 in r²SCAN; its sort is unchecked against measurements", "r²SCAN": 0.01, "HSE06": 0.0, "PBEsol": 0.03}], "agreement": {"margin": 0.1, "all methods": {"on_each_member's_sign": {"agree": 0, "disagree": 0, "too_close_to_tell": 3}, "on_each_pair's_order": {"agree": 0, "disagree": 0, "too_close_to_tell": 3}}, "HSE06 against r²SCAN": {"on_each_member's_sign": {"agree": 0, "disagree": 0, "too_close_to_tell": 3}, "on_each_pair's_order": {"agree": 0, "disagree": 0, "too_close_to_tell": 3}, "mean_difference": 0.01, "mean_absolute_difference_as_percent_of_the_mean_size": null, "mean_absolute_difference_in_changes_between_members_as_percent_of_their_mean_size": null}, "PBEsol against r²SCAN": {"on_each_member's_sign": {"agree": 0, "disagree": 0, "too_close_to_tell": 3}, "on_each_pair's_order": {"agree": 0, "disagree": 0, "too_close_to_tell": 3}, "mean_difference": 0.02, "mean_absolute_difference_as_percent_of_the_mean_size": null, "mean_absolute_difference_in_changes_between_members_as_percent_of_their_mean_size": null}}}]}